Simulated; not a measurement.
{"series": "on hydroxylated monoclinic HfO₂(001), with 7.6 bridging OH per nm²: ZrL₄ binds at O–H and loses L as HL", "what_changes": "the ligand L", "about": "These values are gathered from the members' own records, and the series may have further members that aren't given here. A pair of members is compared in the methods that have both. The methods disagree on it if two put it in opposite orders, each by more than any stated margin, and it's otherwise too close to tell if one is within that margin. Signs are counted likewise. A percentage is null where the mean size is within the margin. Agreement between methods doesn't show that they're right.", "quantities": [{"quantity": "the adsorption energy, in eV", "methods_and_checks": ["Plane-wave PAW DFT on slabs in VASP 6.6.1, with no zero-point terms. A learned potential proposed the structures, r²SCAN+rVV10 converged them, and any other method is a single point on those. This sort of step missed our check against measurements. Against 4 measured apparent activation energies, of silanes with silica's OH and of water with Al–CH₃, with zero-point terms added, r²SCAN+rVV10 was off by 0.27 eV on average (31% of their mean size), and too low in 2. On the same structures the error was 0.26 eV (30%) in HSE06-D3(BJ), 0.28 eV (33%) in rev-vdW-DF2, 0.48 eV (56%) in RPBE. Of 5 differences over 0.3 eV between those cases, r²SCAN+rVV10 had the right sign in 3, and was off by 0.45 eV (55%) on average. One reference was measured in supercritical CO₂, and one is our slope through two measured rates. No barrier of a metal precursor, or on a nitride, was checked. As a rough test of energies, one molecule's ligand exchanges in r²SCAN+rVV10 released this share of a whole cycle's measured heat, which includes the film's condensation: 72% for Al₂O₃. These checks, and any counts of repeated searches, are from calculations in our DFT code, another code. On our DFT code's structures for 81 cases, VASP's barriers and energies differed from that code's by a mean 0.016 eV in r²SCAN+rVV10 (1.4% of their mean size), by 0.009 eV or less in HSE06-D3(BJ) and RPBE (under 1%), and by 0.031 eV in rev-vdW-DF2 (3%). In the 38 quickest of 64 cases that were repeated whole, r²SCAN+rVV10's values differed by a median 0.013 eV (1%). But three of those searches ended with another path or site, and had values up to fourfold, or 1.5 eV, apart. RPBE has no dispersion term, so can put a state that dispersion binds, as it does a large adsorbed molecule, far too high. The methods' agreement is therefore also counted without it."], "members": [{"member": "Cl", "note": "Its own record lists a doubt.", "r²SCAN+rVV10": -2.88, "HSE06-D3(BJ)": -3.11, "rev-vdW-DF2": -2.49, "RPBE": -0.56}, {"member": "NMe₂", "note": "Its own record lists a doubt.", "r²SCAN+rVV10": -2.52, "HSE06-D3(BJ)": -2.6, "rev-vdW-DF2": -1.94, "RPBE": 1.54}], "agreement": {"margin": 0.03, "all methods but RPBE": {"on_each_member's_sign": {"agree": 2, "disagree": 0}, "on_each_pair's_order": {"agree": 1, "disagree": 0}}, "all methods": {"on_each_member's_sign": {"agree": 1, "disagree": 1}, "on_each_pair's_order": {"agree": 1, "disagree": 0}}, "HSE06-D3(BJ) against r²SCAN+rVV10": {"on_each_member's_sign": {"agree": 2, "disagree": 0}, "on_each_pair's_order": {"agree": 1, "disagree": 0}, "mean_difference": -0.155, "mean_absolute_difference_as_percent_of_the_mean_size": 5.7, "mean_absolute_difference_in_changes_between_members_as_percent_of_their_mean_size": 41.7}, "rev-vdW-DF2 against r²SCAN+rVV10": {"on_each_member's_sign": {"agree": 2, "disagree": 0}, "on_each_pair's_order": {"agree": 1, "disagree": 0}, "mean_difference": 0.485, "mean_absolute_difference_as_percent_of_the_mean_size": 18.0, "mean_absolute_difference_in_changes_between_members_as_percent_of_their_mean_size": 52.8}, "RPBE against r²SCAN+rVV10": {"on_each_member's_sign": {"agree": 1, "disagree": 1}, "on_each_pair's_order": {"agree": 1, "disagree": 0}, "mean_difference": 3.19, "mean_absolute_difference_as_percent_of_the_mean_size": 118.1, "mean_absolute_difference_in_changes_between_members_as_percent_of_their_mean_size": 483.3}}}, {"quantity": "the reaction energy, in eV", "methods_and_checks": ["Plane-wave PAW DFT on slabs in VASP 6.6.1, with no zero-point terms. A learned potential proposed the structures, r²SCAN+rVV10 converged them, and any other method is a single point on those. This sort of step missed our check against measurements. Against 4 measured apparent activation energies, of silanes with silica's OH and of water with Al–CH₃, with zero-point terms added, r²SCAN+rVV10 was off by 0.27 eV on average (31% of their mean size), and too low in 2. On the same structures the error was 0.26 eV (30%) in HSE06-D3(BJ), 0.28 eV (33%) in rev-vdW-DF2, 0.48 eV (56%) in RPBE. Of 5 differences over 0.3 eV between those cases, r²SCAN+rVV10 had the right sign in 3, and was off by 0.45 eV (55%) on average. One reference was measured in supercritical CO₂, and one is our slope through two measured rates. No barrier of a metal precursor, or on a nitride, was checked. As a rough test of energies, one molecule's ligand exchanges in r²SCAN+rVV10 released this share of a whole cycle's measured heat, which includes the film's condensation: 72% for Al₂O₃. These checks, and any counts of repeated searches, are from calculations in our DFT code, another code. On our DFT code's structures for 81 cases, VASP's barriers and energies differed from that code's by a mean 0.016 eV in r²SCAN+rVV10 (1.4% of their mean size), by 0.009 eV or less in HSE06-D3(BJ) and RPBE (under 1%), and by 0.031 eV in rev-vdW-DF2 (3%). In the 38 quickest of 64 cases that were repeated whole, r²SCAN+rVV10's values differed by a median 0.013 eV (1%). But three of those searches ended with another path or site, and had values up to fourfold, or 1.5 eV, apart. RPBE has no dispersion term, so can put a state that dispersion binds, as it does a large adsorbed molecule, far too high. The methods' agreement is therefore also counted without it."], "members": [{"member": "Cl", "note": "Its own record lists a doubt.", "r²SCAN+rVV10": -1.96, "HSE06-D3(BJ)": -2.21, "rev-vdW-DF2": -1.74, "RPBE": -0.5}, {"member": "NMe₂", "note": "Its own record lists a doubt.", "r²SCAN+rVV10": -2.87, "HSE06-D3(BJ)": -3.03, "rev-vdW-DF2": -2.47, "RPBE": -0.43}], "agreement": {"margin": 0.03, "all methods but RPBE": {"on_each_member's_sign": {"agree": 2, "disagree": 0}, "on_each_pair's_order": {"agree": 1, "disagree": 0}}, "all methods": {"on_each_member's_sign": {"agree": 2, "disagree": 0}, "on_each_pair's_order": {"agree": 0, "disagree": 1}}, "HSE06-D3(BJ) against r²SCAN+rVV10": {"on_each_member's_sign": {"agree": 2, "disagree": 0}, "on_each_pair's_order": {"agree": 1, "disagree": 0}, "mean_difference": -0.205, "mean_absolute_difference_as_percent_of_the_mean_size": 8.5, "mean_absolute_difference_in_changes_between_members_as_percent_of_their_mean_size": 9.9}, "rev-vdW-DF2 against r²SCAN+rVV10": {"on_each_member's_sign": {"agree": 2, "disagree": 0}, "on_each_pair's_order": {"agree": 1, "disagree": 0}, "mean_difference": 0.31, "mean_absolute_difference_as_percent_of_the_mean_size": 12.8, "mean_absolute_difference_in_changes_between_members_as_percent_of_their_mean_size": 19.8}, "RPBE against r²SCAN+rVV10": {"on_each_member's_sign": {"agree": 2, "disagree": 0}, "on_each_pair's_order": {"agree": 0, "disagree": 1}, "mean_difference": 1.95, "mean_absolute_difference_as_percent_of_the_mean_size": 80.7, "mean_absolute_difference_in_changes_between_members_as_percent_of_their_mean_size": 107.7}}}]}